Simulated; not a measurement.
{"formula": "BaNi12B6", "space_group": "R-3m", "property": "plasma frequency and Fermi velocity", "method": {"name": "r²SCAN", "program": "The DFT code and BoltzTraP2 26.3.1", "known_error": "In our tests on 28 metals, its plasma frequencies missed the measured ones by 13% in the median and were mostly too high, most of all in the magnets Fe and FeSn, at 1.7 and 2.6 times the measured."}, "notes": ["BoltzTraP2 interpolated the bands from 344 irreducible k-points. The sums over the Fermi surface are at 300 K, without spin–orbit coupling. The plasma frequency is Drude's, unscreened. All electrons are taken to have one mean free path λ, which isn't calculated. Correlations that make electrons heavier are left out."], "structure": {"cell": {"a": 9.627, "c": 7.385}, "sites": [["Ba", "3a", 0, 0, 0], ["Ni", "18g", 0.367, 0, 0.5], ["Ni", "18h", 0.093, 0.907, 0.3738], ["B", "18h", 0.1385, 0.8615, 0.631]], "relaxed_in": "r²SCAN", "starting_structure": "a measured one from the Crystallography Open Database"}, "values": {"plasma_frequency_eV": 2.91, "rms_fermi_velocity_1e5_m_per_s": 2.68, "resistivity_times_mean_free_path_1e-16_ohm_m2": 16.2, "lowest_plasma_frequency_eV": 2.71, "highest_plasma_frequency_eV": 3.0, "resistivity_times_mean_free_path_along_best_axis_1e-16_ohm_m2": 15.4, "resistivity_times_mean_free_path_along_worst_axis_1e-16_ohm_m2": 18.2}, "ground_state": {"method": "r²SCAN", "program": "dft", "energy_above_hull_meV_per_atom": 0, "magnetic_order": "none"}, "notes_on_the_results": {"notes": ["The plasma frequency is 3.00 eV in the ab plane and 2.71 along c, with a root mean square of 2.91.", "The resistivity times λ is 15.4 × 10⁻¹⁶ Ω m² in the ab plane and 18.2 along c, with a harmonic mean of 16.2."]}, "run_times": {"this_property": ["r²SCAN single point with band energies, 5 runs (19 atoms, 208 k-points): from 9 s (bands at 55 k-points) to 31 s (bands at 344 k-points) on 16 vCPUs (AMD EPYC), summing to 1.8 min.", "BoltzTraP2, band interpolation and Boltzmann transport, 3 runs (19 atoms): from 3 s (8 bands, 55 irreducible k-points) to 4 s (9 bands, 344 irreducible k-points) on 4 vCPUs (Intel Xeon), summing to 10 s.", "Together these used 29 vCPU-minutes."]}}